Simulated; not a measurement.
{"formula": "TlInS2", "space_group": "C2/c", "property": "spin–orbit splittings at the band edges", "method": {"name": "r²SCAN with spin–orbit coupling", "program": "dft", "known_error": "In our tests on 11 semiconductors with no atom heavier than tellurium, r²SCAN's split-off energies were typically 5% under the measured ones (in Carrier and Wei, arXiv:cond-mat/0403409), while its gaps are usually too narrow, and its spin splittings have had only one test against measurement (Sakano et al., arXiv:1205.3005)."}, "notes": ["The bands, and so the gap, were made self-consistent with spin–orbit coupling, with no atom moved.", "The crystal has an inversion, which with time reversal keeps every level twofold, so no band's spins are split.", "The remaining notes are on the crystal's structure and ground state.", "The gap in r²SCAN+rVV10 is typically 20 to 30% too narrow, by our tests."], "caution": "The crystal's structure or ground state is in some doubt; see the notes after the results.", "values": {"r²SCAN_gap_without_the_coupling_eV": 1.81, "r²SCAN_gap_with_the_coupling_eV": 1.71, "valence_top_at": "Γ", "conduction_bottom_at": "Γ", "valence_spin_splitting_meV": 0, "valence_spin_splitting_coefficient_α_eV_Å": 0, "conduction_spin_splitting_meV": 0, "conduction_spin_splitting_coefficient_α_eV_Å": 0}, "measured": ["Measured: band gap 2.2 eV (indirect).", "Measured: band gap 2.23 eV (monoclinic layered, 300 K, optical measurements)."], "structure": {"cell": {"a": 10.951, "b": 10.943, "c": 15.078, "beta": 107.16}, "sites": [["Tl", "8f", 0.0676, 0.2351, 0.3817], ["Tl", "8f", 0.1907, 0.487, 0.122], ["In", "8f", 0.0863, 0.1537, 0.6522], ["In", "8f", 0.1648, 0.399, 0.8574], ["S", "4e", 0, 0.4697, 0.25], ["S", "4e", 0, 0.9831, 0.25], ["S", "8f", 0.0598, 0.2923, 0.9577], ["S", "8f", 0.1881, 0.0498, 0.5476], ["S", "8f", 0.2365, 0.2311, 0.2354]], "relaxed_in": "r²SCAN+rVV10", "starting_structure": "a calculated one from the Materials Project"}, "ground_state": {"method": "r²SCAN+rVV10", "program": "dft", "energy_above_hull_meV_per_atom": 35, "magnetic_order": "none"}, "notes_on_the_results": {"notes": ["Without the coupling, neither edge is a threefold level that lies clear of the other bands, so no split-off energy is given.", "The remaining notes are on the crystal's structure and ground state.", "The crystal's relaxation moved far from the starting structure.", "The crystal lies 35 meV per atom above another structure of this formula, a measured one (COD 7222901) in space group P6_3/mmc."]}, "run_times": {"this_property": ["r²SCAN single point (32 atoms, 16 k-points): 39 s on 4 vCPUs (Intel Xeon).", "r²SCAN single point (32 atoms, 48 k-points): 16 s on 16 vCPUs (AMD EPYC).", "r²SCAN single point with band energies, 2 runs (32 atoms, 16 k-points): 8 s (bands at 5 k-points) and 31 s (bands at 51 k-points) on 16 vCPUs (AMD EPYC).", "r²SCAN+SOC single point with band energies (32 atoms, 16 k-points, with a search for the band edges over many further k-points): 24 s on 16 vCPUs (AMD EPYC).", "Together these used 24 vCPU-minutes."]}}